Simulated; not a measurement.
{"formula": "Ti4MnCo3", "space_group": "P4/mmm", "property": "magnetic ground state among collinear orders", "method": {"name": "r²SCAN", "program": "dft", "known_error": "On metals of V to Ni other than oxides and halides in our tests, it told rightly whether a magnet has a net moment or is an antiferromagnet in 82 of 96, made strong magnets' net moments 14% too large on average, and gave moments to 13 of 22 that have no magnetic order. Its competing phases and elements may have used any of our builds. Put on one zero, their energies agreed within 0.13 meV per atom in nine of ten, but about one magnetic run in fifty ended in another state."}, "notes": ["The moments are spins alone, and a site's is that within a sphere whose radius is about 0.4 of its atom's shortest bond.", "A label such as Ti1 counts that element's sites, in the structure's order.", "The polarisation is averaged over about 0.1 eV.", "Moments that are too large can reverse the polarisation's sign, as they do in iron.", "In our tests r²SCAN made most magnetic metals' net moments too large, a few by over half. A weak moment can be several times too large, and even a large one may not be real."], "caution": "Some of these results are doubtful; see the notes after them.", "structure": {"cell": {"a": 2.974, "c": 11.937}, "sites": [["Ti", "2g", 0, 0, 0.12], ["Ti", "2g", 0, 0, 0.3734], ["Mn", "1c", 0.5, 0.5, 0], ["Co", "1d", 0.5, 0.5, 0.5], ["Co", "2h", 0.5, 0.5, 0.251]], "relaxed_in": "r²SCAN", "starting_structure": "a calculated one from the Alexandria database"}, "values": {"magnetic_order": "ferromagnetic", "kind_of_order_is_decided_in_this_method": true, "net_moment_μB_per_formula_unit": 2.05, "magnetisation_T": 0.23, "site_moments_μB": {"Ti1": -0.19, "Ti2": -0.33, "Mn": 0.11, "Co1": 1.42, "Co2": 1.25}, "spin_polarisation_at_fermi_level_percent": 52, "list_of_orders": [{"order": "parallel spins", "energy_meV_per_magnetic_atom": 0}, {"order": "spins opposed in none of the Co1–Co1 pairs at 2.97 Å, none of the Co1–Co2 pairs at 2.97 Å and all of the Co2–Co2 pairs at 5.99 Å", "energy_meV_per_magnetic_atom": 5.4}, {"order": "spins opposed in none of the Co1–Co1 pairs at 2.97 Å, half of the Co1–Co2 pairs at 2.97 Å and all of the Co2–Co2 pairs at 5.99 Å", "energy_meV_per_magnetic_atom": 32}, {"order": "spins opposed in all of the Co1–Co1 pairs at 2.97 Å, none of the Co1–Co2 pairs at 2.97 Å and none of the Co2–Co2 pairs at 5.99 Å", "energy_meV_per_magnetic_atom": 126}]}, "ground_state": {"method": "r²SCAN", "program": "dft", "energy_above_hull_meV_per_atom": 0}, "notes_on_the_results": {"notes": ["By their coarse meshes of k-points, the list's energies can be several meV off.", "The opposed moments on Ti are too small to count in the order's name, and over 0.5 μB they would make it ferrimagnetic.", "This is the lowest state found from 22 collinear starts. The list's distances and energies, per Co, are from rougher runs with fewer k-points, on the structure relaxed from parallel spins. With the two compared states relaxed and with the full k-points, the best other state lies 7.5 meV per Co higher. The list leaves out further states, from +65 up."]}}